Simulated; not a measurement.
{"formula": "YBiF6", "space_group": "Fm-3m", "property": "refractive index and optical absorption", "method": {"name": "r²SCAN with spin–orbit coupling, by independent particles, with the shift that would give HSE06's gap without the coupling, and without excitons, local fields or phonons", "program": "dft", "known_error": "In our tests it missed 15 measured gaps of compounds of Tl, Pb or Bi by 0.4 eV on average, mostly too low, and eight refractive indices were 4% too high."}, "notes": ["Each transition is smeared by 0.1 eV, which limits how well an onset is placed.", "The remaining notes are on the crystal's structure and ground state.", "Without spin–orbit coupling, the gap in r²SCAN of a compound of Pb, Bi or Po can be far wider than the real one, as it is in PbTe and Bi₂Te₃.", "With spin–orbit coupling a gap in r²SCAN is usually too narrow, so it needn't be nearer the real one than the gap without."], "values": {"refractive_index_at_long_wavelengths": 1.48, "electronic_permittivity": 2.19, "refractive_index_at_589_nm": 1.5, "abbe_number": 38, "onset_of_direct_absorption_at_1_per_μm_eV": 5.67, "onset_above_band_gap_eV": 0.0, "onset_of_direct_absorption_at_10_per_μm_eV": 5.79, "direct_absorption_at_589_nm_per_μm": 0, "efficiency_of_an_ideal_solar_cell_0.5_μm_thick_by_direct_absorption_percent": 0.0}, "structure": {"cell": {"a": 8.882}, "sites": [["Y", "4a", 0, 0, 0], ["Bi", "4b", 0.5, 0.5, 0.5], ["F", "24e", 0.245, 0, 0]], "relaxed_in": "r²SCAN", "starting_structure": "a calculated one from the Alexandria database"}, "ground_state": {"method": "r²SCAN", "program": "dft", "energy_above_hull_meV_per_atom": 117, "magnetic_order": "none"}, "notes_on_the_results": {"notes": ["Every transition is moved up by 0.88 eV, which without the coupling would make the least direct gap 6.93 eV, as in HSE06. The coupling narrows r²SCAN's least direct gap by 1.26 eV, to 4.78 eV, which the shift makes 5.67 eV. It narrows r²SCAN's band gap by 1.26 eV, and the same change turns the 6.93 eV in HSE06 into 5.67 eV.", "Up to 13 eV, the mean ε₂, smoothed, has peaks of 2.0 at 6.2 eV, 3.2 at 8.4 eV, 3.4 at 11.0 eV and 0.75 at 12.6 eV.", "Without the coupling, by the same functional and shift, absorption would reach 1 per μm at 6.93 eV, which is at its band gap of 6.93 eV; the index at 589 nm would be 1.48; the Abbe number would be 47.1; a film's efficiency would be 0.0%.", "The remaining notes are on the crystal's structure and ground state.", "The crystal's relaxation began in space group R-3 with 8 atoms in the primitive cell, and ended within 0.03 Å of the higher symmetry of space group Fm-3m."]}, "run_times": {"this_property": ["r²SCAN single point, 2 runs (8 atoms): 7 s (4×4×4 k-mesh) and 9 s (6×6×6 k-mesh) on 4 vCPUs (AMD EPYC).", "HSE06 single point with band energies (8 atoms, 3×3×3 k-mesh, bands at 3 k-points): 9 s on 16 vCPUs (AMD EPYC).", "r²SCAN+SOC single point with band energies (8 atoms, 4×4×4 k-mesh, with a search for the band edges over many further k-points): 6 s on 16 vCPUs (AMD EPYC).", "r²SCAN+SOC single point with independent-particle optics (8 atoms, 4×4×4 k-mesh, 16×16×16 k-mesh for the optics, 84 empty bands): 26 min on 16 vCPUs (Intel Xeon).", "r²SCAN single point with independent-particle optics (8 atoms, 4×4×4 k-mesh, 16×16×16 k-mesh for the optics, 42 empty bands): 66 s on 16 vCPUs (AMD EPYC).", "r²SCAN single point with independent-particle optics (8 atoms, 98 k-points, 42 empty bands): 1.8 min on 4 vCPUs (AMD EPYC).", "Together these used 7.4 vCPU-hours."]}}